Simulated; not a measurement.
{"formula": "CaAu4Al4", "space_group": "P4_2/nmc", "property": "orbital make-up of the electronic states", "method": {"name": "r²SCAN, with Löwdin's projections of the states", "program": "our DFT code", "known_error": "In our tests on 61 crystals, our DFT code and VASP agreed within 0.05 eV on a centre and 1 point on a share nine times in ten, but another choice of orbitals often changes a share by 10 to 60% of itself, and typically moves a centre by 0.1 eV, or by 0.3 for an early metal's d and 0.7 for a metal's p."}, "notes": ["Our DFT code projects the states on free atoms' orbitals, made orthogonal by Löwdin's method, and our own script averages over energy, so counts and shares are approximate.", "A shell's centre is the mean energy of the middle 80% of its filled states, over all its element's atoms, and its marks are the means around their 10% and 90% points. Its count includes its share of the bonds, so a formally empty shell has one too.", "Energies are from the Fermi level, and states are counted down to −12 eV, or −17 for Al 3p. A shell may have gaps between its marks, so its centre is a mean and needn't be a level. Weight in a distant band can pull a mark far out, and the centre too.", "Densities of states are of both spins, and are converged to about 5%, except beside narrow peaks and in dips. Those at the Fermi level are averaged over about 0.1 eV, so beside a steep edge they take in its tail.", "The rest of the states lies in shells that aren't named, such as most elements' outer s, or in no orbital, as between the atoms. Most metals' empty p shells aren't projected on, so their neighbours' counts and shares take in part of that weight.", "The empty d shell of Ca is projected on for the shares, and not for the counts.", "The d shell of Ca is wide enough to take in part of the neighbours' states, so its weight at the Fermi level can be too high.", "These states are calculated without spin–orbit coupling, which would split Au 5d."], "structure": {"origin_choice": 2, "cell": {"a": 6.324, "c": 8.654}, "sites": [["Ca", "2a", 0.75, 0.25, 0.75], ["Au", "8g", 0.25, 0.0297, 0.5559], ["Al", "8g", 0.25, 0.0167, 0.8539]], "relaxed_in": "r²SCAN", "starting_structure": "a calculated one from the Alexandria database"}, "values": {"filled_shells": {"Au 5d": {"electrons_per_atom": 9.6, "centre_eV": -5.56, "lower_mark_eV": -6.8, "upper_mark_eV": -4.0}, "Al 3p": {"electrons_per_atom": 2.5, "centre_eV": -3.79, "lower_mark_eV": -7.9, "upper_mark_eV": -0.6}}, "states_at_the_fermi_level_per_eV_per_atom": 0.32, "mean_states_per_eV_per_atom_in_ranges_from_the_fermi_level": {"−1.5 to 0 eV": 0.33, "−0.3 to 0 eV": 0.36, "0 to 0.3 eV": 0.32, "0 to 1.5 eV": 0.28}, "shares_at_the_fermi_level_percent": {"Al 3p": 51, "Ca 3d": 13, "Au 5d": 9, "the rest": 26}, "states_at_the_fermi_level_per_eV_per_atom_of_its_element": {"Ca 3d": 0.39, "Au 5d": 0.069, "Al 3p": 0.37}}, "ground_state": {"method": "r²SCAN", "program": "our DFT code", "energy_above_hull_meV_per_atom": 73, "magnetic_order": "none"}, "notes_on_the_results": {"notes": ["Within 1.5 eV of the Fermi level the density of states, per eV and atom and averaged over about 0.1 eV, is highest (0.41) at −0.80 eV. Within 1.5 eV of the Fermi level it is lowest (0.22) at +1.10 eV."]}, "run_times": {"this_property": ["Our DFT code, r²SCAN single point with density of states, 2 runs (18 atoms, 144 k-points, 968-point k-mesh for the density of states): 25 to 30 s each on 16 vCPUs (AMD EPYC).", "Of these, the runs added for the analysis of the shells (methods run: r²SCAN) used 8.0 vCPU-minutes.", "Of these, the runs added for the analysis of the Fermi level (methods run: r²SCAN) used 6.7 vCPU-minutes.", "A calculation may also rest on runs that weren't added for it."]}}